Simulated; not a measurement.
{"formula": "K2C6O4Br2·2H2O", "space_group": "P2_1/c", "property": "band gap", "method": {"name": "HSE06, without phonons or spin–orbit coupling, but for the values that name the coupling", "program": "dft", "known_error": "In our tests on 150 semiconductors to which it gave 1 to 4 eV, HSE06 missed the measured gap by 0.3 eV on average, and was up to about 1 eV too narrow in ionic ones."}, "notes": ["HSE06's band edges were sought on its k-mesh, at points where the ground state's bands lie at or near their edges, and where its own levels pointed to a narrower gap. So a place that symmetry doesn't fix is usually taken from those bands, and is only rough.", "Coordinates of k are in the reciprocal axes of the conventional cell."], "caution": "The crystal's structure or ground state is in some doubt; see the notes after the results.", "values": {"band_gap_eV": 2.28, "gap_type": "indirect, but nearly direct", "valence_top_at": "near k = (0.16, 0.45, −0.52)", "conduction_bottom_at": "Γ", "least_direct_gap_eV": 2.3, "least_direct_gap_at": "zone-boundary point k = (0, 0.5, 0)", "band_gap_with_spin_orbit_eV": 2.28}, "structure": {"cell": {"a": 3.736, "b": 9.325, "c": 14.995, "beta": 99.22}, "sites": [["K", "4e", 0.1256, 0.1682, 0.2947], ["H", "4e", 0.4891, 0.0642, 0.7529], ["H", "4e", 0.3929, 0.1274, 0.6565], ["C", "4e", 0.3722, 0.6442, 0.4965], ["C", "4e", 0.3751, 0.568, 0.5766], ["C", "4e", 0.4888, 0.5884, 0.419], ["O", "4e", 0.2762, 0.6183, 0.6465], ["O", "4e", 0.3376, 0.048, 0.6938], ["O", "4e", 0.4903, 0.6546, 0.3469], ["Br", "4e", 0.2241, 0.6613, 0.9945]], "relaxed_in": "r²SCAN+rVV10", "starting_structure": "a measured one from the Crystallography Open Database"}, "ground_state": {"method": "r²SCAN+rVV10", "program": "dft", "energy_above_hull_meV_per_atom": 252, "band_gap_eV": 1.53, "magnetic_order": "none"}, "notes_on_the_results": {"notes": ["Spin–orbit coupling doesn't change the gap in r²SCAN on this structure, and so is taken not to change HSE06's.", "The remaining notes are on the crystal's structure and ground state.", "Its volume ends 5% smaller than in the measured structure from which it began."]}, "run_times": {"this_property": ["HSE06 single point with band energies (40 atoms, 24 k-points, bands at 6 k-points): 35 s on 32 vCPUs (AMD EPYC).", "r²SCAN single point (40 atoms, 20 k-points): 17 s on 4 vCPUs (AMD EPYC).", "r²SCAN single point (40 atoms, 72 k-points): 14 s on 16 vCPUs (AMD EPYC).", "r²SCAN single point with band energies, 3 runs (40 atoms, 20 k-points): from 11 s (bands at 15 k-points) to 15 s (bands at 31 k-points) on 16 vCPUs (AMD EPYC), summing to 39 s.", "r²SCAN+SOC single point with band energies (40 atoms, 20 k-points, with a search for the band edges over many further k-points): 23 s on 16 vCPUs (AMD EPYC).", "Together these used 40 vCPU-minutes.", "Of these, the runs added for a study of the band edges with spin–orbit coupling (methods run: r²SCAN, r²SCAN+SOC) used 21 vCPU-minutes.", "A calculation may also rest on runs that weren't added for it."]}}